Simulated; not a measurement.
{"formula": "AuPSe4", "space_group": "P-1", "property": "refractive index and optical absorption", "method": {"name": "r²SCAN+rVV10 by independent particles, moved to HSE06's gap, without excitons, local fields, phonons or spin–orbit coupling", "program": "dft", "known_error": "In our tests on 54 crystals with direct gaps over 1.2 eV, it missed the refractive index measured below the gap by 3% on average, while Abbe numbers were about a quarter too high, and absorption near the edge was often only half the measured."}, "notes": ["Local fields would lower the index and the absorption most for light polarised perpendicular to its chains. If p, d or f levels of Au form a band edge, spin–orbit coupling mixes them, which can brighten a weak or forbidden transition, though not one that parity forbids, and can shrink the spread between polarisations.", "The onsets share the error of HSE06's gap. In our tests on 150 semiconductors to which it gave 1 to 4 eV, HSE06 missed the measured gap by 0.3 eV on average, and was up to about 1 eV too narrow in ionic ones.", "Coordinates of k are in the reciprocal axes of the conventional cell."], "caution": "Some of these results are doubtful; see the notes after them.", "values": {"refractive_index_at_long_wavelengths": 2.78, "electronic_permittivity": 7.73, "refractive_index_at_589_nm": 3.43, "refractive_index_at_589_nm_by_polarisation": {"at 26° from b": 2.77, "at 48° from a": 3.1, "at 41° from c": 4.25}, "birefringence_at_long_wavelengths": 0.733, "birefringence_at_589_nm": 1.481, "abbe_number": null, "onset_of_direct_absorption_at_1_per_μm_eV": 1.89, "onset_above_band_gap_eV": 0.26, "onset_of_direct_absorption_at_10_per_μm_eV": 2.28, "direct_absorption_at_589_nm_per_μm": 7.4, "efficiency_of_an_ideal_solar_cell_0.5_μm_thick_by_direct_absorption_percent": 20.8}, "structure": {"cell": {"a": 6.006, "b": 7.305, "c": 8.067, "alpha": 82.4, "beta": 96.17, "gamma": 80.42}, "sites": [["Au", "1a", 0, 0, 0], ["Au", "1h", 0.5, 0.5, 0.5], ["P", "2i", 0.1959, 0.7225, 0.739], ["Se", "2i", 0.1219, 0.2545, 0.1452], ["Se", "2i", 0.1552, 0.7496, 0.4615], ["Se", "2i", 0.331, 0.9574, 0.8402], ["Se", "2i", 0.4295, 0.4465, 0.7984]], "relaxed_in": "r²SCAN+rVV10", "starting_structure": "a calculated one from the Open Quantum Materials Database"}, "ground_state": {"method": "r²SCAN+rVV10", "program": "dft", "energy_above_hull_meV_per_atom": 0, "magnetic_order": "none"}, "notes_on_the_results": {"notes": ["Every transition is moved up by 0.60 eV, which makes the least direct gap 1.88 eV, as in HSE06. The band gap in HSE06 is 1.63 eV, and without phonons nothing is absorbed between the two.", "The transition across r²SCAN+rVV10's least direct gap, at a point near k = (−0.27, 0.02, 0.51), is weak: its Kane energy 2|p|²/m is 0.26 eV, as a mean over polarisations. The first transition at that point whose mean Kane energy is 1 eV or more lies 1.60 eV higher.", "Some polarisation reaches 1 per μm at 1.88 eV, and at 1.99 eV all of them do, a spread of 0.10 eV. The first polarisation lies at 18° from a and the last at 20° from c, 88° apart.", "Up to 9 eV, the mean ε₂, smoothed, has peaks of 7.9 at 2.6 eV, 8.1 at 3.6 eV, 7.1 at 7.0 eV and 5.8 at 8.1 eV.", "Light of 589 nm lies above the direct gap, so the index there is the real part of a complex one, which we haven't tested and which can change fast with the wavelength. The mean index rises by 0.0232 from 656 to 486 nm, for an Abbe number of 104.6, which doesn't count, since the crystal absorbs at or near those wavelengths.", "Sunlight (AM1.5G) offers 24.6 mA/cm² above the band gap of 1.63 eV, of which a film 500 nm thick on a mirror, with no reflection at its front, absorbs 17.1 by direct transitions. With only the radiative loss of a perfect absorber with that gap, a film's efficiency would be 20.8%.", "The remaining notes are on the crystal's structure and ground state.", "The crystal's relaxation moved far from the starting structure.", "At its size, the gap in r²SCAN+rVV10 is typically 20 to 40% too narrow, by our tests, and can be under half the real one."]}, "run_times": {"this_property": ["HSE06 single point with band energies (12 atoms, 60 k-points, bands at 10 k-points): 45 s on 32 vCPUs (AMD EPYC).", "r²SCAN+rVV10 single point with independent-particle optics, 2 runs (12 atoms, 60 k-points): 21 s (1 k-point for the optics, 20 empty bands) and 3.4 min (61 empty bands) on 16 vCPUs (AMD EPYC).", "Together these used 84 vCPU-minutes."]}}